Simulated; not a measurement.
{"formula": "SrTaO2N", "space_group": "C222_1", "property": "relaxed structure and formation energy", "method": {"name": "r²SCAN", "program": "dft", "known_error": "On oxides and halides in our tests, it missed measured formation enthalpies by 0.07 eV per atom and volumes by 1% on average. Its competing phases and elements may have used any of our builds. Put on one zero, their energies agreed within 0.13 meV per atom in nine of ten, but about one magnetic run in fifty ended in another state."}, "notes": ["A learned potential took the relaxation's first steps, and DFT finished it. No distortion of lower symmetry was looked for, except any that an order of spins or orbitals brings, so the crystal may be unstable against one.", "The values with spin–orbit coupling rest on a further run, with no atom moved. All the others leave it out.", "The hull is built from a list of measured and predicted phases of these elements, in the same method. Most of those were relaxed by a learned potential and then loosely by DFT, which in a few left the potential's cell as it was.", "In our tests the cohesive energies of 22 transition metals missed by 0.4 eV per atom on average, and a compound carries its elements' errors in proportion.", "A label such as O1 counts that element's sites, in the structure's order.", "The formation energy is relative to fcc Sr (ferromagnetic in r²SCAN, unlike the real metal; the moments lower that metal by about 8 meV per Sr atom), bcc Ta, O₂ molecules and N₂ molecules.", "The gap in r²SCAN is typically 20 to 30% too narrow, by our tests.", "With spin–orbit coupling a gap in r²SCAN is usually too narrow, so it needn't be nearer the real one than the gap without."], "values": {"formation_energy_eV_per_atom": -2.676, "energy_above_hull_meV_per_atom": 0, "cohesive_energy_eV_per_atom": 6.72, "band_gap_eV": 1.44, "gap_is_direct": false, "least_direct_gap_eV": 1.51, "density_g_per_cm3": 8.0, "volume_Å3_per_atom": 13.06, "magnetic_order": "none", "formation_energy_with_spin_orbit_eV_per_atom": -2.673, "band_gap_with_spin_orbit_eV": 1.34, "least_direct_gap_with_spin_orbit_eV": 1.41, "dimensions_of_bonding": 3, "is_polar": false, "nearest_neighbours_Å": {"Ta–N": 1.97, "Ta–O": 2.01, "Sr–O": 2.6}, "neighbours": {"Sr": "8 O at 2.60 to 3.10 Å and 4 N at 2.71 to 3.08 Å [SrO₈N₄ cuboctahedron]", "Ta": "2 N at 1.97 Å and 4 O (1 at 2.01, 1 at 2.02 and 2 at 2.11 Å) [TaN₂O₄ octahedron, angles 83 to 95°]", "O1 and O3": "2 Ta at 2.01 to 2.11 Å (163° apart) and 4 Sr (2 at 2.60 to 2.66 and 2 at 3.03 to 3.10 Å)", "O2": "2 Ta at 2.11 Å (171° apart) and 4 Sr (2 at 2.71 and 2 at 2.95 Å)", "N1": "2 Ta at 1.97 Å (164° apart) and 4 Sr (2 at 2.71 and 2 at 3.08 Å)", "N2": "2 Ta at 1.97 Å (173° apart) and 4 Sr (2 at 2.77 and 2 at 2.90 Å)"}, "shortest_distances_of_other_pairs_Å": {"Sr–Ta": 3.44, "Sr–Sr": 3.87, "Ta–Ta": 3.9}, "lowest_mixture_of_other_formulas": [{"formula": "Sr2TaO3N", "space_group": "Cmcm", "share_of_atoms": 0.467, "formation_energy_eV_per_atom": -2.794, "structure_is_from": "OQMD"}, {"formula": "Sr5Ta4O15", "space_group": "P-3c1", "share_of_atoms": 0.32, "formation_energy_eV_per_atom": -3.329, "structure_is_from": "the Materials Project"}, {"formula": "Ta3N5", "space_group": "Cmcm", "share_of_atoms": 0.213, "formation_energy_eV_per_atom": -1.274, "structure_is_from": "the Materials Project"}], "energy_above_that_mixture_meV_per_atom": -35}, "measured": ["Measured on SrTaO2N (I4/mcm): band gap 2.1 eV.", "Measured on SrTaO2N (perovskite, I4/mcm): band gap 2.2 eV.", "Measured on SrTaO2N (tetragonal perovskite, I4/mcm): band gap 2.1 eV (powder, diffuse reflectance).", "Measured on SrTaO2N (I4/mcm): optical gap 2.1 eV (powder, diffuse reflectance onset).", "Measured on SrTaO2N (perovskite, I4/mcm): optical gap 2.1 eV (powder, from absorption onset wavelength, diffuse reflectance)."], "structure": {"cell": {"a": 7.966, "b": 8.061, "c": 8.138}, "sites": [["Sr", "8c", 0.2427, 0.0011, 0.2494], ["Ta", "8c", 0.0008, 0.2586, 0.9912], ["O", "4a", 0.9606, 0, 0], ["O", "4b", 0, 0.2375, 0.25], ["O", "8c", 0.249, 0.2124, 0.9997], ["N", "4a", 0.5342, 0, 0], ["N", "4b", 0, 0.7558, 0.25]], "relaxed_in": "r²SCAN", "before_relaxation": {"source": "a calculated one from the Open Quantum Materials Database", "space_group": "C222_1", "cell": {"a": 7.96, "b": 8.045, "c": 8.162}, "sites": [["Sr", "8c", 0.2447, 0.0008, 0.2498], ["Ta", "8c", 0.0008, 0.2576, 0.9915], ["O", "4a", 0.9538, 0, 0], ["O", "4b", 0, 0.237, 0.25], ["O", "8c", 0.2488, 0.2069, 0.9997], ["N", "4a", 0.5386, 0, 0], ["N", "4b", 0, 0.756, 0.25]]}}, "notes_on_the_results": {"notes": ["Through its 8 O and 4 N, Sr shares faces with 6 Sr and 8 Ta, and corners with 12 Sr. Through its 4 O and 2 N, Ta shares faces with 8 Sr, and corners with 6 Ta (Ta–N/O–Ta 163 to 173°).", "Another structure of this formula, one from the Materials Project in space group Pmc2_1, lies 2 meV per atom below the crystal, which counts as a tie, and has nearly the same volume.", "No moments survive from a start with parallel spins.", "The band gap is indirect, from the zone-boundary point k = (0, 1, 0) to Γ. The least direct gap lies at Γ. Here k is in the reciprocal axes of the conventional cell."]}, "run_times": {"relaxation_and_ground_state": ["The learned potential PET-MAD, first guess at the structure, which DFT may not use (20 atoms): 19 s on 4 vCPUs (AMD EPYC).", "r²SCAN single point, 3 runs (20 atoms): from 19 s (32 k-points, spin-polarised) to 56 s (150 k-points) on 4 vCPUs, summing to 95 s.", "r²SCAN relaxation (20 atoms, 32 k-points, 6 steps): 26 s on 4 vCPUs (AMD EPYC).", "r²SCAN single point with band energies (20 atoms, 32 k-points, bands at 59 k-points): 12 s on 16 vCPUs (AMD EPYC).", "r²SCAN single point with band energies (20 atoms, 32 k-points, bands at 9 k-points): 23 s on 4 vCPUs (Intel Xeon).", "r²SCAN+SOC single point with band energies, 2 runs (20 atoms, 32 k-points): 13 s (bands at 13 k-points) and 23 s (with a search for the band edges over many further k-points) on 16 vCPUs (AMD EPYC).", "Together these used 24 vCPU-minutes."]}}